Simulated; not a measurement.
{"material": "Mo₂C on Si(111)", "family": "metallic compounds on silicon and germanium", "design": {"semiconductor": "Si", "face": "(111)", "contact": "Mo2C"}, "name": "Mo₂C on Si(111)", "semiconductor": "Si", "semiconductor_face": "(111)", "contact": "Mo2C", "contact_structure": "ζ-Fe₂N type", "contact_space_group": "Pbcn", "spin": "none, so any magnetic order is left out", "terminating_element": null, "segregated_element": null, "method": "Periodic cells of alternating semiconductor and contact, each with two interfaces and its own orientation of the contact, which takes the strain. The learned potential PET-MAD chose each cell's endings and arrangement. Our DFT code then relaxed all but the semiconductor's middle in r²SCAN (PAW, 480 eV). A barrier joins r²SCAN's Fermi level to the bulk's HSE06 band edges through the electrostatic potential in that middle, with spin–orbit coupling in the valence edge. It and the interface energy are means of the cell's two interfaces. The interface energy is against the bulk semiconductor and the strained contact, whose strain energy is the learned potential's, at the chemical potentials given, which are in the middle of any range that is left free, and against the pure element for any added atoms. That with no reservoir has each cell at the potentials that favour it least, of those that the two crystals allow. A relaxation has settled once its forces are under 0.12 eV/Å and the next step promises under 0.03 eV, or once they are under 0.35 eV/Å and two steps have gained under 0.03 eV.", "check_against_measurements": {"summary": "This method failed its comparison with measurements on such contacts. Against published barriers of 12 compound contacts on Si and Ge, half of them sputtered nitrides and most with one reading, it was 0.30 eV off (root mean square). The difference between two contacts was 0.36 eV off, which is worse than the 0.26 eV of predicting none, and had the right sign in only 7 of 18 pairs that differ by 0.2 eV or more. Three of the nitrides, including the worst miss, had an amorphous layer at the interface, which the calculation lacks, but it fails without them too. SiGe and interface energies are unchecked. So these values are this method's, and aren't known to be a real contact's.", "properties": {}}, "notes": ["with one cell, the barrier is that of the arrangement found, and another search could give a different one", "every interface is clean and at 0 K; the search lets the outer 3 to 4 Å of each crystal mix, which for a reactive metal can take up most or all of the contact, as that may be only 11 Å thick", "the search is short and can miss the lowest arrangement, and the barriers have no image lowering or band bending", "the k-mesh is shifted to leave out the zone's centre, so states at a band's very edge aren't sampled; a negative barrier means that the Fermi level lies in the band, and its size is rough", "VASP supplied the band edges' small steps from the k-mesh to the true extrema, and the spin–orbit shift"], "electron_barrier_eV": 0.36, "hole_barrier_eV": 0.76, "hse06_band_gap_eV": 1.12, "interface_energy_J_per_m2": 0.99, "interface_energy_with_no_reservoir_J_per_m2": 1.17, "values_are": "means over the cells", "cells_without_a_result": 0, "barrier_standard_error_eV": 0.14, "barrier_standard_error_is": "from the 0.14 eV by which such a contact's cells usually scatter", "chemical_potentials_against_the_elements_eV": {"Si": 0.0, "Mo": -0.13, "C": -0.26}, "cells": [{"contact_face": "(001)", "contact_strains_percent": [5.8, -4.7], "area_angstrom2": 115.3, "formula": "C32Mo84Si136", "electron_barrier_eV": 0.36, "hole_barrier_eV": 0.76, "interface_energy_J_per_m2": 0.99, "depth_of_the_deepest_atom_whose_bonding_differs_from_the_bulks_angstrom": 4.0, "k_mesh": [4, 4, 1], "largest_force_eV_per_angstrom": 0.066, "relaxation_settled": true, "thickest_mixed_layer_angstrom": 1.1, "contact_atoms": 116, "contact_atoms_over_3.6_angstrom_from_the_semiconductors": 65, "structure_from_the_learned_potential": {"lattice_angstrom": [[11.539, 0.0, 0.0], [-5.77, 9.993, 0.0], [0.442, -0.018, 35.558]], "species": ["Mo", "Mo", "Mo", "Mo", "Mo", "Mo", "Mo", "Mo", "C", "C", "C", "C", "C", "C", "C", "C", "Mo", "Mo", "Mo", "Mo", "Mo", "Mo", "Mo", "Mo", "Mo", "Mo", "Mo", "Mo", "Mo", "Mo", "Mo", "Mo", "Si", "Si", "Si", "Si", "Si", "Si", "Si", "Si", "Si", "Si", "Si", "Si", "Si", "Si", "Mo", "Mo", "Si", "Si", "Si", "Si", "Si", "Si", "Si", "Si", "Si", "Si", "Si", "Si", "Si", "Si", "Si", "Si", "Si", "Si", "Si", "Si", "Si", "Si", "Si", "Si", "Si", "Si", "Si", "Si", "Si", "Si", "Si", "Si", "Si", "Si", "Si", "Si", "Si", "Si", "Si", "Si", "Si", "Si", "Si", "Si", "Si", "Si", "Si", "Si", "Si", "Si", "Si", "Si", "Si", "Si", "Si", "Si", "Si", "Si", "Si", "Si", "Si", "Si", "Si", "Si", "Si", "Si", "Si", "Si", "Si", "Si", "Si", "Si", "Si", "Si", "Si", "Si", "Si", "Si", "Si", "Si", "Si", "Si", "Si", "Si", "Si", "Si", "Si", "Si", "Si", "Si", "Si", "Si", "Si", "Si", "Si", "Si", "Si", "Si", "Si", "Si", "Si", "Si", "Si", "Si", "Si", "Si", "Si", "Si", "Mo", "Mo", "Si", "Si", "Si", "Si", "Si", "Si", "Si", "Si", "Si", "Si", "Si", "Si", "Si", "Si", "Mo", "Mo", "Mo", "Mo", "Mo", "Mo", "Mo", "Mo", "Mo", "Mo", "Mo", "Mo", "Mo", "Mo", "Mo", "Mo", "C", "C", "C", "C", "C", "C", "C", "C", "Mo", "Mo", "Mo", "Mo", "Mo", "Mo", "Mo", "Mo", "Mo", "Mo", "Mo", "Mo", "Mo", "Mo", "Mo", "Mo", "C", "C", "C", "C", "C", "C", "C", "C", "Mo", "Mo", "Mo", "Mo", "Mo", "Mo", "Mo", "Mo", "Mo", "Mo", "Mo", "Mo", "Mo", "Mo", "Mo", "Mo", "C", "C", "C", "C", "C", "C", "C", "C", "Mo", "Mo", "Mo", "Mo", "Mo", "Mo", "Mo", "Mo"], "cartesian_positions_angstrom": [[-0.886, 3.773, -14.78], [7.732, 3.799, -14.785], [4.815, 3.792, -14.752], [-0.905, 8.789, -14.741], [2.005, 8.794, -14.731], [4.913, 8.761, -14.72], [1.968, 3.81, -14.727], [-3.78, 8.808, -14.715], [-2.333, 5.041, -13.918], [6.291, 2.542, -13.872], [3.367, 5.089, -13.881], [6.405, 7.478, -13.865], [0.539, 2.53, -13.861], [0.548, 7.585, -13.843], [3.456, 0.065, -13.845], [9.241, 0.006, -13.8], [4.891, 6.28, -13.081], [7.756, 1.259, -13.008], [-0.875, 6.274, -13.024], [2.051, 1.368, -13.006], [10.714, 1.231, -12.94], [4.863, 1.336, -12.916], [1.994, 6.383, -12.922], [7.801, 6.208, -12.883], [9.15, 3.619, -12.383], [6.306, 3.862, -12.277], [0.544, 8.92, -12.191], [0.454, 3.814, -12.189], [-2.315, 8.778, -12.186], [3.51, 8.729, -12.145], [3.4, 3.924, -12.136], [6.392, 8.649, -12.13], [6.065, 6.087, -10.879], [3.681, 6.342, -10.862], [7.689, 2.423, -10.72], [1.965, 0.221, -10.726], [-1.279, 5.09, -10.709], [-0.678, 7.396, -10.666], [-0.906, 2.446, -10.62], [1.576, 5.234, -10.588], [4.877, 2.66, -10.577], [7.88, 0.078, -10.558], [10.792, 0.028, -10.542], [4.692, 0.212, -10.539], [-3.423, 7.285, -10.522], [1.978, 2.61, -10.514], [7.888, 4.716, -9.934], [1.804, 7.573, -9.916], [-1.848, 3.269, -8.485], [5.725, 3.31, -8.377], [3.871, 6.613, -8.387], [-0.039, 6.625, -8.352], [3.952, 0.064, -8.248], [11.448, 0.027, -8.236], [1.914, 3.282, -8.226], [-3.792, 6.826, -8.228], [1.931, 9.947, -8.189], [-0.025, 4.41, -7.49], [5.725, 7.793, -7.494], [1.921, 1.069, -7.464], [3.838, 4.427, -7.481], [7.691, 4.481, -7.481], [-1.834, 7.839, -7.443], [5.832, 1.154, -7.416], [1.939, 7.719, -7.42], [9.571, 1.144, -7.42], [7.693, 4.442, -5.104], [5.77, 7.773, -5.104], [9.616, 1.11, -5.104], [0.0, 4.442, -5.104], [-1.923, 7.773, -5.104], [1.923, 1.11, -5.104], [3.846, 4.442, -5.104], [1.923, 7.773, -5.104], [5.77, 1.11, -5.104], [-1.923, 5.552, -4.318], [-3.846, 8.883, -4.318], [0.0, 2.221, -4.318], [1.923, 5.552, -4.318], [0.0, 8.883, -4.318], [3.846, 2.221, -4.318], [5.77, 5.552, -4.318], [3.846, 8.883, -4.318], [7.693, 2.221, -4.318], [-1.923, 5.552, -1.963], [-3.846, 8.883, -1.963], [0.0, 2.221, -1.963], [1.923, 5.552, -1.963], [0.0, 8.883, -1.963], [3.846, 2.221, -1.963], [5.77, 5.552, -1.963], [3.846, 8.883, -1.963], [7.693, 2.221, -1.963], [0.0, 6.662, -1.178], [-1.923, 9.993, -1.178], [1.923, 3.331, -1.178], [3.846, 6.662, -1.178], [1.923, 9.993, -1.178], [5.77, 3.331, -1.178], [-3.846, 6.662, -1.178], [0.0, 0.0, -1.178], [-1.923, 3.331, -1.178], [0.0, 6.662, 1.178], [-1.923, 9.993, 1.178], [1.923, 3.331, 1.178], [3.846, 6.662, 1.178], [1.923, 9.993, 1.178], [5.77, 3.331, 1.178], [-3.846, 6.662, 1.178], [5.77, 9.993, 1.178], [-1.923, 3.331, 1.178], [1.923, 7.773, 1.963], [5.77, 1.11, 1.963], [3.846, 4.442, 1.963], [5.77, 7.773, 1.963], [9.616, 1.11, 1.963], [7.693, 4.442, 1.963], [-1.923, 7.773, 1.963], [1.923, 1.11, 1.963], [0.0, 4.442, 1.963], [1.923, 7.773, 4.318], [5.77, 1.11, 4.318], [3.846, 4.442, 4.318], [5.77, 7.773, 4.318], [9.616, 1.11, 4.318], [7.693, 4.442, 4.318], [-1.923, 7.773, 4.318], [1.923, 1.11, 4.318], [0.0, 4.442, 4.318], [3.846, 8.883, 5.104], [7.693, 2.221, 5.104], [5.77, 5.552, 5.104], [-3.846, 8.883, 5.104], [0.0, 2.221, 5.104], [-1.923, 5.552, 5.104], [0.0, 8.883, 5.104], [3.846, 2.221, 5.104], [1.923, 5.552, 5.104], [5.716, 5.465, 7.443], [-1.899, 5.561, 7.441], [-3.85, 8.871, 7.442], [0.05, 2.242, 7.435], [-0.012, 8.83, 7.451], [1.867, 5.491, 7.458], [7.641, 2.198, 7.457], [3.836, 2.199, 7.48], [3.834, 8.798, 7.551], [7.633, 6.618, 8.114], [9.612, 3.244, 8.175], [-1.92, 9.964, 8.22], [0.053, 0.071, 8.272], [7.653, -0.003, 8.278], [3.785, 6.517, 8.275], [5.738, 3.286, 8.333], [1.945, 3.31, 8.341], [0.054, 6.668, 8.414], [-1.92, 5.242, 9.951], [9.644, 0.01, 10.136], [7.159, 6.743, 10.361], [3.893, 5.122, 10.442], [0.935, 0.339, 10.508], [9.594, 2.569, 10.518], [3.329, 7.585, 10.527], [3.901, 0.016, 10.571], [1.192, 9.832, 10.636], [0.83, 7.415, 10.644], [5.54, 3.269, 10.756], [2.198, 3.326, 10.757], [-1.953, 7.613, 10.801], [-0.06, 4.123, 10.98], [5.517, 8.395, 10.974], [7.739, 4.145, 10.991], [5.353, 6.207, 12.128], [5.391, 1.223, 12.186], [2.452, 1.264, 12.246], [2.363, 6.121, 12.255], [8.247, 1.251, 12.26], [-0.448, 1.455, 12.269], [-0.498, 6.268, 12.366], [-3.286, 6.191, 12.438], [3.898, 3.734, 12.87], [-1.913, 3.826, 12.946], [3.854, 8.84, 12.948], [-1.91, 8.806, 13.043], [0.98, 8.71, 13.03], [-4.733, 8.872, 13.056], [6.705, 3.692, 13.142], [1.023, 3.779, 13.164], [2.464, 7.488, 13.842], [5.276, 5.01, 13.874], [11.088, 0.078, 13.868], [5.348, 0.022, 13.897], [8.248, 2.536, 13.923], [2.51, 2.516, 13.927], [-3.346, 7.563, 13.965], [-0.473, 4.994, 14.01], [3.9, 6.28, 14.76], [1.035, 1.273, 14.804], [6.738, 6.266, 14.794], [9.66, 1.293, 14.803], [3.936, 1.295, 14.808], [6.795, 1.247, 14.806], [1.012, 6.258, 14.83], [-1.865, 6.324, 14.868], [2.441, 3.764, 15.623], [8.194, 3.778, 15.615], [2.448, 8.768, 15.557], [-3.334, 8.803, 15.635], [5.318, 3.758, 15.605], [-0.463, 3.742, 15.65], [5.323, 8.766, 15.558], [-0.442, 8.766, 15.605], [6.774, 2.516, 16.508], [1.005, 2.513, 16.525], [6.755, 7.532, 16.507], [1.014, 7.544, 16.512], [3.884, 5.03, 16.49], [-1.901, 5.02, 16.535], [9.66, 0.01, 16.495], [3.896, 0.034, 16.518], [5.324, 1.282, 17.407], [-0.448, 1.26, 17.407], [5.312, 6.277, 17.396], [-0.445, 6.286, 17.404], [2.438, 1.273, 17.421], [8.209, 1.256, 17.402], [2.443, 6.278, 17.393], [-3.35, 6.277, 17.406], [6.774, 3.773, 18.206], [1.015, 3.785, 18.207], [-4.759, 8.773, 18.218], [1.014, 8.788, 18.21], [3.89, 3.769, 18.206], [-1.872, 3.754, 18.217], [3.899, 8.772, 18.211], [-1.872, 8.774, 18.22], [5.324, 5.025, 19.095], [-0.434, 5.032, 19.09], [11.096, 0.019, 19.122], [5.328, 0.041, 19.113], [2.437, 2.529, 19.119], [8.219, 2.496, 19.099], [2.438, 7.532, 19.104], [-3.321, 7.531, 19.115], [3.9, 1.31, 20.024], [9.665, 1.26, 20.043], [3.898, 6.3, 19.986], [-1.854, 6.294, 19.991], [6.794, 1.255, 20.026], [1.016, 1.244, 20.022], [6.789, 6.248, 19.991], [1.003, 6.282, 20.015]]}, "structure_relaxed_in_r2scan": {"lattice_angstrom": [[11.539, 0.0, 0.0], [-5.77, 9.993, 0.0], [0.448, -0.025, 35.531]], "species": ["Mo", "Mo", "Mo", "Mo", "Mo", "Mo", "Mo", "Mo", "C", "C", "C", "C", "C", "C", "C", "C", "Mo", "Mo", "Mo", "Mo", "Mo", "Mo", "Mo", "Mo", "Mo", "Mo", "Mo", "Mo", "Mo", "Mo", "Mo", "Mo", "Si", "Si", "Si", "Si", "Si", "Si", "Si", "Si", "Si", "Si", "Si", "Si", "Si", "Si", "Mo", "Mo", "Si", "Si", "Si", "Si", "Si", "Si", "Si", "Si", "Si", "Si", "Si", "Si", "Si", "Si", "Si", "Si", "Si", "Si", "Si", "Si", "Si", "Si", "Si", "Si", "Si", "Si", "Si", "Si", "Si", "Si", "Si", "Si", "Si", "Si", "Si", "Si", "Si", "Si", "Si", "Si", "Si", "Si", "Si", "Si", "Si", "Si", "Si", "Si", "Si", "Si", "Si", "Si", "Si", "Si", "Si", "Si", "Si", "Si", "Si", "Si", "Si", "Si", "Si", "Si", "Si", "Si", "Si", "Si", "Si", "Si", "Si", "Si", "Si", "Si", "Si", "Si", "Si", "Si", "Si", "Si", "Si", "Si", "Si", "Si", "Si", "Si", "Si", "Si", "Si", "Si", "Si", "Si", "Si", "Si", "Si", "Si", "Si", "Si", "Si", "Si", "Si", "Si", "Si", "Si", "Si", "Si", "Si", "Si", "Mo", "Mo", "Si", "Si", "Si", "Si", "Si", "Si", "Si", "Si", "Si", "Si", "Si", "Si", "Si", "Si", "Mo", "Mo", "Mo", "Mo", "Mo", "Mo", "Mo", "Mo", "Mo", "Mo", "Mo", "Mo", "Mo", "Mo", "Mo", "Mo", "C", "C", "C", "C", "C", "C", "C", "C", "Mo", "Mo", "Mo", "Mo", "Mo", "Mo", "Mo", "Mo", "Mo", "Mo", "Mo", "Mo", "Mo", "Mo", "Mo", "Mo", "C", "C", "C", "C", "C", "C", "C", "C", "Mo", "Mo", "Mo", "Mo", "Mo", "Mo", "Mo", "Mo", "Mo", "Mo", "Mo", "Mo", "Mo", "Mo", "Mo", "Mo", "C", "C", "C", "C", "C", "C", "C", "C", "Mo", "Mo", "Mo", "Mo", "Mo", "Mo", "Mo", "Mo"], "cartesian_positions_angstrom": [[-0.921, 3.748, -14.775], [7.695, 3.818, -14.789], [4.78, 3.755, -14.774], [-0.943, 8.775, -14.736], [1.975, 8.782, -14.728], [4.885, 8.745, -14.703], [1.929, 3.814, -14.729], [-3.814, 8.817, -14.725], [-2.355, 5.034, -13.909], [6.261, 2.504, -13.887], [3.355, 5.075, -13.889], [6.391, 7.462, -13.872], [0.513, 2.506, -13.866], [0.53, 7.56, -13.843], [3.435, 0.081, -13.862], [9.228, 0.008, -13.801], [4.883, 6.245, -13.073], [7.763, 1.254, -13.01], [-0.896, 6.297, -13.022], [2.059, 1.395, -13.026], [10.723, 1.208, -12.929], [4.853, 1.301, -12.908], [1.996, 6.374, -12.926], [7.773, 6.196, -12.886], [9.091, 3.575, -12.386], [6.268, 3.853, -12.314], [0.511, 8.932, -12.185], [0.412, 3.835, -12.19], [-2.343, 8.764, -12.183], [3.459, 8.704, -12.159], [3.353, 3.911, -12.134], [6.373, 8.577, -12.102], [6.043, 6.074, -10.87], [3.697, 6.356, -10.852], [7.574, 2.416, -10.717], [1.904, 0.257, -10.782], [-1.361, 5.098, -10.721], [-0.647, 7.375, -10.661], [-0.937, 2.436, -10.631], [1.613, 5.253, -10.621], [4.87, 2.676, -10.59], [7.862, 0.08, -10.581], [10.758, -0.028, -10.537], [4.663, 0.192, -10.547], [-3.453, 7.256, -10.534], [1.91, 2.645, -10.506], [7.857, 4.687, -9.888], [1.808, 7.587, -9.91], [-1.853, 3.27, -8.5], [5.794, 3.323, -8.421], [3.904, 6.618, -8.387], [-0.045, 6.614, -8.375], [3.987, 0.088, -8.249], [11.444, 0.047, -8.244], [1.94, 3.298, -8.223], [-3.783, 6.841, -8.203], [1.944, 9.906, -8.195], [-0.025, 4.407, -7.491], [5.728, 7.816, -7.488], [1.933, 1.076, -7.473], [3.893, 4.427, -7.493], [7.745, 4.568, -7.444], [-1.812, 7.854, -7.442], [5.874, 1.174, -7.42], [1.965, 7.68, -7.412], [9.56, 1.149, -7.422], [7.693, 4.442, -5.104], [5.77, 7.773, -5.104], [9.616, 1.11, -5.104], [0.0, 4.442, -5.104], [-1.923, 7.773, -5.104], [1.923, 1.11, -5.104], [3.846, 4.442, -5.104], [1.923, 7.773, -5.104], [5.77, 1.11, -5.104], [-1.923, 5.552, -4.318], [-3.846, 8.883, -4.318], [0.0, 2.221, -4.318], [1.923, 5.552, -4.318], [0.0, 8.883, -4.318], [3.846, 2.221, -4.318], [5.77, 5.552, -4.318], [3.846, 8.883, -4.318], [7.693, 2.221, -4.318], [-1.923, 5.552, -1.963], [-3.846, 8.883, -1.963], [0.0, 2.221, -1.963], [1.923, 5.552, -1.963], [0.0, 8.883, -1.963], [3.846, 2.221, -1.963], [5.77, 5.552, -1.963], [3.846, 8.883, -1.963], [7.693, 2.221, -1.963], [0.0, 6.662, -1.178], [-1.923, 9.993, -1.178], [1.923, 3.331, -1.178], [3.846, 6.662, -1.178], [1.923, 9.993, -1.178], [5.77, 3.331, -1.178], [-3.846, 6.662, -1.178], [0.0, 0.0, -1.178], [-1.923, 3.331, -1.178], [0.0, 6.662, 1.178], [-1.923, 9.993, 1.178], [1.923, 3.331, 1.178], [3.846, 6.662, 1.178], [1.923, 9.993, 1.178], [5.77, 3.331, 1.178], [-3.846, 6.662, 1.178], [5.77, 9.993, 1.178], [-1.923, 3.331, 1.178], [1.923, 7.773, 1.963], [5.77, 1.11, 1.963], [3.846, 4.442, 1.963], [5.77, 7.773, 1.963], [9.616, 1.11, 1.963], [7.693, 4.442, 1.963], [-1.923, 7.773, 1.963], [1.923, 1.11, 1.963], [0.0, 4.442, 1.963], [1.923, 7.773, 4.318], [5.77, 1.11, 4.318], [3.846, 4.442, 4.318], [5.77, 7.773, 4.318], [9.616, 1.11, 4.318], [7.693, 4.442, 4.318], [-1.923, 7.773, 4.318], [1.923, 1.11, 4.318], [0.0, 4.442, 4.318], [3.846, 8.883, 5.104], [7.693, 2.221, 5.104], [5.77, 5.552, 5.104], [-3.846, 8.883, 5.104], [0.0, 2.221, 5.104], [-1.923, 5.552, 5.104], [0.0, 8.883, 5.104], [3.846, 2.221, 5.104], [1.923, 5.552, 5.104], [5.728, 5.494, 7.458], [-1.905, 5.483, 7.41], [-3.819, 8.858, 7.445], [0.057, 2.235, 7.44], [-0.003, 8.801, 7.458], [1.874, 5.515, 7.467], [7.637, 2.2, 7.47], [3.847, 2.203, 7.479], [3.854, 8.836, 7.535], [7.668, 6.614, 8.153], [9.616, 3.226, 8.184], [-1.897, 9.965, 8.234], [0.073, 0.05, 8.264], [7.654, -0.003, 8.302], [3.792, 6.58, 8.283], [5.734, 3.318, 8.361], [1.954, 3.33, 8.338], [0.028, 6.638, 8.435], [-1.892, 5.259, 9.938], [9.628, 0.007, 10.196], [7.173, 6.764, 10.403], [3.884, 5.066, 10.448], [0.843, 0.354, 10.524], [9.576, 2.555, 10.525], [3.322, 7.548, 10.479], [3.953, 0.024, 10.58], [1.183, 9.813, 10.642], [0.832, 7.406, 10.633], [5.532, 3.235, 10.776], [2.191, 3.27, 10.752], [-1.955, 7.599, 10.812], [-0.048, 4.127, 10.975], [5.476, 8.364, 11.006], [7.712, 4.211, 10.978], [5.36, 6.172, 12.127], [5.423, 1.206, 12.21], [2.441, 1.221, 12.226], [2.364, 6.124, 12.275], [8.277, 1.167, 12.292], [-0.442, 1.454, 12.322], [-0.474, 6.258, 12.374], [-3.263, 6.191, 12.464], [3.875, 3.738, 12.844], [-1.919, 3.809, 12.893], [3.836, 8.838, 12.951], [-1.928, 8.815, 13.026], [0.974, 8.676, 13.051], [-4.742, 8.856, 13.045], [6.712, 3.659, 13.121], [1.029, 3.742, 13.154], [2.468, 7.49, 13.856], [5.277, 4.97, 13.875], [11.084, 0.033, 13.889], [5.345, -0.02, 13.904], [8.265, 2.529, 13.912], [2.521, 2.486, 13.918], [-3.338, 7.587, 13.983], [-0.482, 4.956, 13.987], [3.917, 6.276, 14.756], [1.048, 1.252, 14.798], [6.755, 6.247, 14.798], [9.681, 1.295, 14.827], [3.956, 1.292, 14.81], [6.804, 1.23, 14.803], [1.024, 6.22, 14.832], [-1.844, 6.324, 14.87], [2.424, 3.753, 15.628], [8.188, 3.775, 15.61], [2.421, 8.764, 15.596], [-3.35, 8.794, 15.667], [5.288, 3.72, 15.594], [-0.483, 3.707, 15.637], [5.291, 8.735, 15.575], [-0.47, 8.737, 15.612], [6.768, 2.509, 16.488], [0.997, 2.503, 16.514], [6.752, 7.513, 16.498], [1.008, 7.521, 16.499], [3.875, 5.021, 16.465], [-1.892, 5.002, 16.518], [9.66, 0.001, 16.491], [3.898, 0.024, 16.502], [5.329, 1.273, 17.392], [-0.454, 1.27, 17.411], [5.308, 6.261, 17.366], [-0.454, 6.287, 17.399], [2.433, 1.254, 17.4], [8.199, 1.235, 17.386], [2.414, 6.23, 17.391], [-3.353, 6.252, 17.391], [6.773, 3.77, 18.175], [1.004, 3.783, 18.197], [-4.768, 8.765, 18.206], [1.021, 8.79, 18.192], [3.885, 3.748, 18.19], [-1.881, 3.73, 18.198], [3.9, 8.746, 18.198], [-1.872, 8.744, 18.215], [5.318, 5.01, 19.078], [-0.448, 5.016, 19.081], [11.081, -0.004, 19.114], [5.324, 0.02, 19.096], [2.428, 2.52, 19.102], [8.205, 2.487, 19.086], [2.431, 7.514, 19.084], [-3.33, 7.517, 19.103], [3.891, 1.286, 19.953], [9.667, 1.262, 20.017], [3.899, 6.283, 19.963], [-1.851, 6.28, 19.964], [6.804, 1.232, 19.984], [1.013, 1.225, 19.97], [6.794, 6.223, 19.961], [1.019, 6.259, 19.976]]}}], "notes_on_the_results": {"notes": ["the search could add or remove atoms at the chemical potentials given, as if from a reservoir, and the interface energy includes what that gained; had the two crystals been their only source, with pure elements left over, the same cells would give 1.17 J/m², or less if those elements reacted in turn"]}, "run_times": ["structure search with the learned potential PET-MAD, 6 runs (178 to 276 atoms): 1,091 to 1,819 s each on 16 vCPUs (AMD EPYC).", "r²SCAN relaxation in our DFT code (252 atoms): 315 s on 16 vCPUs (AMD EPYC).", "r²SCAN single point in our DFT code (252 atoms): 2,528 s on 60 vCPUs (Intel Xeon)."]}